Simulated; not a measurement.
{"formula": "CaAgAlF6", "space_group": "P-31c", "property": "Bader charges", "method": {"name": "r²SCAN, with Bader's analysis of the density", "program": "our DFT code", "known_error": "In our tests on over 100 crystals, our DFT code's and VASP's mean charges of an element differed by 0.01 e in the median, and by about 0.3 e at most, in perchlorates, where our DFT code's match a calculation with all the electrons."}, "notes": ["A Bader charge is not an oxidation state: in a salt it's usually smaller, and in an alloy it also counts how the atoms share the space.", "Our own script averages the atoms' charges, and gives any maximum of the density on a bond between two like atoms of a non-metal or metalloid to those atoms.", "The remaining notes are on the crystal's structure and ground state.", "r²SCAN puts Cu's and Ag's filled d levels too high, so such a compound's gap is typically 1 to 2 eV too narrow, and can close."], "values": {"mean_charges_e": {"Ag": 0.78, "Ca": 1.72, "Al": 2.64, "F": -0.86}, "mean_basin_volumes_Å3": {"Ag": 19.4, "Ca": 12.3, "Al": 3.0, "F": 14.2}}, "structure": {"cell": {"a": 5.544, "c": 9.011}, "sites": [["Ag", "2c", "1/3", "2/3", 0.25], ["Ca", "2b", 0, 0, 0], ["Al", "2d", "2/3", "1/3", 0.25], ["F", "12i", 0.0812, 0.3861, 0.6327]], "relaxed_in": "r²SCAN", "starting_structure": "a calculated one from the Open Quantum Materials Database"}, "ground_state": {"method": "r²SCAN", "program": "our DFT code", "energy_above_hull_meV_per_atom": 48, "magnetic_order": "none"}, "run_times": {"this_property": ["Our DFT code, r²SCAN single point with Bader charges (18 atoms, 196 k-points): 23 s on 4 vCPUs (Intel Xeon)."]}}